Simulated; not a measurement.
{"series": "C on Ta's site in different crystals", "what_changes": "the host, in order of its band gap", "about": "These values are gathered from the members' own records, and the series may have further members that aren't given here. A pair of members is compared in the methods that have both. The methods disagree on it if two put it in opposite orders, each by more than any stated margin, and it's otherwise too close to tell if one is within that margin. Signs are counted likewise. A percentage is null where the mean size is within the margin. Agreement between methods doesn't show that they're right.", "quantities": [{"quantity": "the donor level, at which it stops being positive, in eV below the conduction-band bottom", "methods_and_checks": ["Each member is one guest atom in a supercell at one k-point, corrected for the cell's size, and usually by a larger cell in r²SCAN, which in narrow gaps has four. With VASP its structures were searched for in PBEsol and relaxed in r²SCAN, with rVV10 where that is named. The hybrids HSE06 and DD-RSH-CAM, in our DFT code, start mainly from those and from each other's, and r²SCAN's levels are set against HSE06's band edges, so the three aren't independent. Spin–orbit coupling is left out. Where an element has several sites, members may be on different ones. A value that isn't settled is left out, and the members' own records have further doubts. On 104 measured levels r²SCAN was 14% of the gap off on average, which passed our mark. It missed on 3d metals on a site and in Ge. On 105 measured levels HSE06 was 13% of the gap off on average, which passed our mark. It missed on 3d metals on a site, on interstitials and in Ge. On 98 measured levels DD-RSH-CAM was 16% of the gap off on average, which passed our mark. It missed on 3d metals on a site, on interstitials, in Ge, on single acceptors, on interstitial hydrogen and on 3d metals. The tests of the method as it's run here weren't blind: the calculation, and our rules for which values count, were refined after results on those cases had been seen, though nothing was fitted to them. In earlier blind tests against measurement, all three passed our mark on hydrogen and missed it on single donors, and r²SCAN passed it on 3d metals and missed it on single acceptors. A level in the gap is never negative, so the tally of signs says nothing here."], "members": [{"member": "Ta3N5 (Cmcm)", "note": "It is (+3/−1) in each method.", "r²SCAN": 1.41, "HSE06": 1.26, "DD-RSH-CAM": 1.24}, {"member": "SrBi2Ta2O9 (Cmc2_1)", "note": "It is (+3/−1) in r²SCAN and HSE06. It is (+2/−1) in DD-RSH-CAM.", "r²SCAN": 2.63, "HSE06": 2.56, "DD-RSH-CAM": 2.78}, {"member": "LiTaO3 (R3c)", "note": "It is (+3/−1) in each method.", "r²SCAN": 3.75, "HSE06": 3.62, "DD-RSH-CAM": 3.93}], "agreement": {"margin": 0.05, "all methods": {"on_each_member's_sign": {"agree": 3, "disagree": 0}, "on_each_pair's_order": {"agree": 3, "disagree": 0}}, "HSE06 against r²SCAN": {"on_each_member's_sign": {"agree": 3, "disagree": 0}, "on_each_pair's_order": {"agree": 3, "disagree": 0}, "mean_difference": -0.117, "mean_absolute_difference_as_percent_of_the_mean_size": 4.5, "mean_absolute_difference_in_changes_between_members_as_percent_of_their_mean_size": 3.4}, "DD-RSH-CAM against r²SCAN": {"on_each_member's_sign": {"agree": 3, "disagree": 0}, "on_each_pair's_order": {"agree": 3, "disagree": 0}, "mean_difference": 0.0533, "mean_absolute_difference_as_percent_of_the_mean_size": 6.4, "mean_absolute_difference_in_changes_between_members_as_percent_of_their_mean_size": 15.0}}}, {"quantity": "the acceptor level, at which it turns negative, in eV above the valence-band top", "methods_and_checks": ["Each member is one guest atom in a supercell at one k-point, corrected for the cell's size, and usually by a larger cell in r²SCAN, which in narrow gaps has four. With VASP its structures were searched for in PBEsol and relaxed in r²SCAN, with rVV10 where that is named. The hybrids HSE06 and DD-RSH-CAM, in our DFT code, start mainly from those and from each other's, and r²SCAN's levels are set against HSE06's band edges, so the three aren't independent. Spin–orbit coupling is left out. Where an element has several sites, members may be on different ones. A value that isn't settled is left out, and the members' own records have further doubts. On 104 measured levels r²SCAN was 14% of the gap off on average, which passed our mark. It missed on 3d metals on a site and in Ge. On 105 measured levels HSE06 was 13% of the gap off on average, which passed our mark. It missed on 3d metals on a site, on interstitials and in Ge. On 98 measured levels DD-RSH-CAM was 16% of the gap off on average, which passed our mark. It missed on 3d metals on a site, on interstitials, in Ge, on single acceptors, on interstitial hydrogen and on 3d metals. The tests of the method as it's run here weren't blind: the calculation, and our rules for which values count, were refined after results on those cases had been seen, though nothing was fitted to them. In earlier blind tests against measurement, all three passed our mark on hydrogen and missed it on single donors, and r²SCAN passed it on 3d metals and missed it on single acceptors. A level in the gap is never negative, so the tally of signs says nothing here."], "members": [{"member": "Ta3N5 (Cmcm)", "note": "It is (+3/−1) in each method.", "r²SCAN": 0.86, "HSE06": 1.01, "DD-RSH-CAM": 1.07}, {"member": "SrBi2Ta2O9 (Cmc2_1)", "note": "It is (+3/−1) in r²SCAN and HSE06. It is (+2/−1) in DD-RSH-CAM.", "r²SCAN": 1.14, "HSE06": 1.19, "DD-RSH-CAM": 1.66}, {"member": "LiTaO3 (R3c)", "note": "It is (+3/−1) in each method.", "r²SCAN": 1.69, "HSE06": 1.81, "DD-RSH-CAM": 2.61}], "agreement": {"margin": 0.05, "all methods": {"on_each_member's_sign": {"agree": 3, "disagree": 0}, "on_each_pair's_order": {"agree": 3, "disagree": 0}}, "HSE06 against r²SCAN": {"on_each_member's_sign": {"agree": 3, "disagree": 0}, "on_each_pair's_order": {"agree": 3, "disagree": 0}, "mean_difference": 0.107, "mean_absolute_difference_as_percent_of_the_mean_size": 8.7, "mean_absolute_difference_in_changes_between_members_as_percent_of_their_mean_size": 12.0}, "DD-RSH-CAM against r²SCAN": {"on_each_member's_sign": {"agree": 3, "disagree": 0}, "on_each_pair's_order": {"agree": 3, "disagree": 0}, "mean_difference": 0.55, "mean_absolute_difference_as_percent_of_the_mean_size": 44.7, "mean_absolute_difference_in_changes_between_members_as_percent_of_their_mean_size": 85.5}}}, {"quantity": "formation energy from the elements at 0 K, with the Fermi level in mid-gap, in eV", "methods_and_checks": ["The guest comes from its element at 0 K, and any atom that it replaces returns to its own, so no compound limits their chemical potentials. The Fermi level is in the middle of HSE06's gap, and each method has its own lowest charge there. The elements have r²SCAN's structures and magnetic orders in each method, but for weak moments and moves worth under 0.05 eV, and any change that r²SCAN found in a larger supercell is added in each. Unless it's noted otherwise, the r²SCAN and rev-vdW-DF2 values are VASP's, shifted by our DFT code's difference from it on single points in r²SCAN. The HSE06 value comes from the same code and supercells as its levels, with no dispersion forces. The rev-vdW-DF2 value comes from single points in VASP on r²SCAN's structures and spins, at each charge within 0.5 eV of the lowest in r²SCAN. HSE06's and rev-vdW-DF2's formation energies haven't been checked against measurements."], "members": [{"member": "Ta3N5 (Cmcm)", "note": "HSE06's value rests on elemental Ta, and a hybrid is poorly suited to a metal with partly filled d bands.", "r²SCAN": 6.58, "HSE06": 6.62, "rev-vdW-DF2": 5.96}, {"member": "SrBi2Ta2O9 (Cmc2_1)", "note": "HSE06's value rests on elemental Ta, and a hybrid is poorly suited to a metal with partly filled d bands.", "r²SCAN": 8.32, "HSE06": 7.95, "rev-vdW-DF2": 7.79}, {"member": "Ta2O5 (C2/c)", "note": "HSE06's value rests on elemental Ta, and a hybrid is poorly suited to a metal with partly filled d bands.", "r²SCAN": 8.19, "HSE06": 7.82, "rev-vdW-DF2": 7.67}, {"member": "LiTaO3 (R3c)", "note": "HSE06's value rests on elemental Ta, and a hybrid is poorly suited to a metal with partly filled d bands.", "r²SCAN": 8.21, "HSE06": 7.88, "rev-vdW-DF2": 7.72}], "agreement": {"margin": 0.1, "all methods": {"on_each_member's_sign": {"agree": 4, "disagree": 0}, "on_each_pair's_order": {"agree": 4, "disagree": 0, "too_close_to_tell": 2}}, "HSE06 against r²SCAN": {"on_each_member's_sign": {"agree": 4, "disagree": 0}, "on_each_pair's_order": {"agree": 4, "disagree": 0, "too_close_to_tell": 2}, "mean_difference": -0.258, "mean_absolute_difference_as_percent_of_the_mean_size": 3.5, "mean_absolute_difference_in_changes_between_members_as_percent_of_their_mean_size": 24.2}, "rev-vdW-DF2 against r²SCAN": {"on_each_member's_sign": {"agree": 4, "disagree": 0}, "on_each_pair's_order": {"agree": 4, "disagree": 0, "too_close_to_tell": 2}, "mean_difference": -0.54, "mean_absolute_difference_as_percent_of_the_mean_size": 6.9, "mean_absolute_difference_in_changes_between_members_as_percent_of_their_mean_size": 7.6}}}]}